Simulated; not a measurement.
{"formula": "YMg14Sn", "space_group": "Amm2", "property": "orbital make-up of the electronic states", "method": {"name": "r²SCAN, with Löwdin's projections of the states", "program": "our DFT code", "known_error": "In our tests on 61 crystals, our DFT code and VASP agreed within 0.05 eV on a centre and 1 point on a share nine times in ten, but another choice of orbitals often changes a share by 10 to 60% of itself, and typically moves a centre by 0.1 eV, or by 0.3 for an early metal's d and 0.7 for a metal's p."}, "notes": ["Our DFT code projects the states on free atoms' orbitals, made orthogonal by Löwdin's method, and our own script averages over energy, so counts and shares are approximate.", "A shell's centre is the mean energy of the middle 80% of its filled states, over all its element's atoms, and its marks are the means around their 10% and 90% points. Its count includes its share of the bonds, so a formally empty shell has one too.", "Energies are from the Fermi level, and states are counted down to −17 eV. A shell may have gaps between its marks, so its centre is a mean and needn't be a level. Weight in a distant band can pull a mark far out, and the centre too.", "Densities of states are of both spins, and are converged to about 5%, except beside narrow peaks and in dips. Those at the Fermi level are averaged over about 0.1 eV, so beside a steep edge they take in its tail.", "The d shell of Y is wide enough to take in part of the neighbours' states, so its weight in the filled states and at the Fermi level can be too high.", "These states are calculated without spin–orbit coupling, which would split Sn 5p."], "caution": "Some of these results are doubtful; see the notes after them.", "values": {"filled_shells": {"Y 4d": {"electrons_per_atom": 3.0, "centre_eV": -1.48, "lower_mark_eV": -4.1, "upper_mark_eV": -0.3}, "Sn 5s": {"electrons_per_atom": 1.7, "centre_eV": -7.59, "lower_mark_eV": -8.5, "upper_mark_eV": -3.4}, "Sn 5p": {"electrons_per_atom": 3.9, "centre_eV": -2.76, "lower_mark_eV": -4.9, "upper_mark_eV": -1.0}}, "states_at_the_fermi_level_per_eV_per_atom": 0.42, "mean_states_per_eV_per_atom_in_ranges_from_the_fermi_level": {"−1.5 to 0 eV": 0.43, "−0.3 to 0 eV": 0.42, "0 to 0.3 eV": 0.41, "0 to 1.5 eV": 0.46}, "shares_at_the_fermi_level_percent": {"Y 4d": 17, "Sn 5p": 5, "Sn 5s": 1, "the rest": 78}, "states_at_the_fermi_level_per_eV_per_atom_of_its_element": {"Y 4d": 1.15, "Sn 5s": 0.042, "Sn 5p": 0.33}}, "structure": {"cell": {"a": 10.387, "b": 6.315, "c": 11.344}, "sites": [["Y", "2a", 0, 0, 0], ["Mg", "2b", 0.5, 0, 0.0033], ["Mg", "2b", 0.5, 0, 0.5016], ["Mg", "4c", 0.2435, 0, 0.341], ["Mg", "4c", 0.2571, 0, 0.8388], ["Mg", "4d", 0, 0.2459, 0.7504], ["Mg", "4e", 0.5, 0.2467, 0.2541], ["Mg", "8f", 0.2569, 0.2484, 0.0916], ["Sn", "2a", 0, 0, 0.5091]], "relaxed_in": "r²SCAN", "starting_structure": "a calculated one from the Alexandria database"}, "ground_state": {"method": "r²SCAN", "program": "our DFT code", "energy_above_hull_meV_per_atom": 69, "magnetic_order": "none"}, "notes_on_the_results": {"notes": ["Within 1.5 eV of the Fermi level the density of states, per eV and atom and averaged over about 0.1 eV, is highest (0.52) at +1.40 eV. Within 1.5 eV of the Fermi level it is lowest (0.34) at −0.60 eV.", "The rest of the states lies in shells that aren't named, such as most elements' outer s, or in no orbital, as between the atoms. At the Fermi level it is so large that the named shells are a poor description. Most metals' empty p shells aren't projected on, so their neighbours' counts and shares take in part of that weight.", "The remaining notes are on the crystal's structure and ground state.", "Learned potentials relaxed some other structures of this formula and put them higher, and DFT didn't calculate them, so one may still be lower."]}, "run_times": {"this_property": ["Our DFT code, r²SCAN single point with density of states (16 atoms, 196 k-points, 1,008-point k-mesh for the density of states): 70 s on 16 vCPUs (AMD EPYC)."]}}